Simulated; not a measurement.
{"formula": "BaV2O6", "space_group": "C2/m", "property": "Bader charges", "method": {"name": "r²SCAN, with Bader's analysis of the density", "program": "our DFT code", "known_error": "In our tests on over 100 crystals, our DFT code's and VASP's mean charges of an element differed by 0.01 e in the median, and by about 0.3 e at most, in perchlorates, where our DFT code's match a calculation with all the electrons."}, "notes": ["Sites are numbered by element in the order of the structure's list, and are given only where an element's atoms differ by 0.05 e or more.", "A Bader charge is not an oxidation state: in a salt it's usually smaller, and in an alloy it also counts how the atoms share the space.", "Our own script averages the atoms' charges, and gives any maximum of the density on a bond between two like atoms of a non-metal or metalloid to those atoms.", "The remaining notes are on the crystal's structure and ground state.", "In our tests on thirteen oxides of pentavalent V, the gap in r²SCAN was from 13% narrower than the measured one to 30% wider, and more often wider."], "values": {"mean_charges_e": {"Ba": 1.67, "V": 2.32, "O": -1.05}, "charges_of_unlike_sites_e": {"O1": -0.97, "O2": -1.06, "O3": -1.12}, "mean_basin_volumes_Å3": {"Ba": 24.1, "V": 6.7, "O": 14.3}}, "structure": {"cell": {"a": 9.112, "b": 3.659, "c": 7.66, "beta": 104.9}, "sites": [["Ba", "2a", 0, 0, 0], ["V", "4i", 0.1794, 0, 0.6241], ["O", "4i", 0.0101, 0, 0.6663], ["O", "4i", 0.2945, 0, 0.8342], ["O", "4i", 0.3054, 0, 0.4377]], "relaxed_in": "r²SCAN", "starting_structure": "a calculated one from the Alexandria database"}, "ground_state": {"method": "r²SCAN", "program": "our DFT code", "energy_above_hull_meV_per_atom": 83, "magnetic_order": "none"}, "notes_on_the_results": {"notes": ["The remaining notes are on the crystal's structure and ground state.", "The crystal lies 83 meV per atom above another structure of this formula, one from the Materials Project in space group C222."]}, "run_times": {"this_property": ["Our DFT code, r²SCAN single point with Bader charges (9 atoms, 320 k-points): 14 s on 4 vCPUs (AMD EPYC)."]}}